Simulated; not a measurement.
{"formula": "SrPd4Ga2", "space_group": "P4_2/mnm", "property": "optical response and colour of a metal", "method": {"name": "r²SCAN", "program": "dft", "known_error": "In our tests on 21 metals, its reflectance near 633 nm missed the measured one by 4 percentage points in the median, but by 19 to 28 in copper, TiN and AuAl₂, and in an earlier test by 38 in VN."}, "notes": ["The spectrum is that of independent particles, without local fields or spin–orbit coupling. The free electrons' damping isn't calculated, but taken as 0.1 eV. The transitions between bands are smeared by 0.1 eV, and their lifetimes, which would smooth peaks and dips, are left out.", "A reflectance is a flat surface's at normal incidence, and the colour is that of its mirror reflection in daylight. They and ε are means over polarisations. The film is free-standing and has that mean ε, and the sunlight is AM1.5G. The sphere is far smaller than the wavelength, and a value for a range is a mean over photon energy.", "The lowest plasmon is taken as the first energy at which ε₁ rises through zero with an ε₂ under 2, or under 5 if that zero is sharp."], "values": {"unscreened_plasma_energy_of_free_electrons_eV": 4.55, "least_unscreened_plasma_energy_over_polarisations_eV": 4.06, "polarisation_of_plasmon_and_onset": "along c", "lowest_plasmon_eV": null, "interband_onset_eV": null, "reflectance_percent": {"450 nm": 56, "550 nm": 59, "633 nm": 60, "650 nm": 60}, "permittivity_at_633_nm": {"ε1": -6.5, "ε2": 18}, "interband_ε2": {"0.5 eV": 46, "0.75 eV": 41, "1 eV": 31, "1.25 eV": 26, "1.5 eV": 24, "2 eV": 17, "3 eV": 9.3, "5 eV": 4.1}, "plasmonic_quality_−ε1/ε2_at_633_nm": 0.37, "colour_CIELAB": {"L*": 81, "a*": 0, "b*": 2, "C*": 2}, "sunlight_absorbed_by_an_opaque_piece_percent": 37, "daylight_through_a_10_nm_film_percent": 27, "width_of_hyperbolic_range_eV": 0.0, "absorption_of_a_small_sphere_in_water_um2_per_um3": {"400 to 700 nm": 20, "700 to 1350 nm": 5.3}, "mean_interband_ε2_from_800_to_2500_nm": 33}, "structure": {"cell": {"a": 7.915, "c": 3.971}, "sites": [["Sr", "2a", 0, 0, 0], ["Pd", "8i", 0.1637, 0.5814, 0], ["Ga", "4f", 0.2739, 0.2739, 0]], "relaxed_in": "r²SCAN", "starting_structure": "a calculated one from the Alexandria database"}, "ground_state": {"method": "r²SCAN", "program": "dft", "energy_above_hull_meV_per_atom": 53, "magnetic_order": "none"}, "notes_on_the_results": {"notes": ["The free electrons' plasma energy is 4.55 eV (4.1 across c and 5.4 along c). The plasmon is given for light polarised along c, where the crystal conducts best. That polarisation's ε₁ first rises through zero at 6.17 eV, but with an ε₂ of 3.0 that is too damped to count as a plasmon. With such a loss a zero counts only if its width is under a fifth of its energy, and this one's width is more than that energy. That polarisation has no plasmon up to 24 eV.", "For light polarised along c, the ε₂ of the transitions between bands is already over 1 at 0.3 eV, the lowest energy that is looked at, so no onset is given.", "At 633 nm, depending on the polarisation, it reflects 57% across c and 65% along c, a contrast of 8 points.", "The absorption of a small sphere of it in water has no strong, clear peak between 0.5 and 5 eV, but rises to 92 μm² per μm³ by 5 eV. The sphere's plasmon needs ε₁ near −3.5 and a small ε₂.", "From 6.33 eV to 6.55 eV, ε₁ is negative for one polarisation and positive for another. But to count as hyperbolic it has to be larger in size than ε₂ in both, and no such range is 0.05 eV wide. Within that stretch it comes nearest at 6.44 eV, where ε is 0.47 + 2.9i across c and −0.13 + 3.0i along c."]}, "run_times": {"this_property": ["r²SCAN single point with independent-particle optics (14 atoms, 224 k-points, 112-point k-mesh for the optics, 236 bands, k·p interpolation between the k-points): 5.1 min on 4 vCPUs (Intel Xeon)."]}}